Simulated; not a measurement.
{"formula": "Mo3B", "space_group": "Cmcm", "property": "relaxed structure and formation energy", "method": {"name": "r²SCAN", "program": "dft", "known_error": "On alloys and other crystals with few anions or none in our tests, it missed measured formation enthalpies by 0.05 eV per atom and volumes by 1.5% on average. Its competing phases and elements may have used one too. Put on one zero, their energies agreed within 0.13 meV per atom in nine of ten, but about one magnetic run in fifty ended in another state."}, "notes": ["A learned potential took the relaxation's first steps, and DFT finished it. No distortion of lower symmetry was looked for, except any that an order of spins or orbitals brings, so the crystal may be unstable against one.", "The hull is built from a list of measured and predicted phases of these elements, in the same method. Most of those were relaxed by a learned potential and then loosely by DFT, which in a few left the potential's cell as it was.", "In our tests the cohesive energies of 22 transition metals missed by 0.4 eV per atom on average, and a compound carries its elements' errors in proportion.", "The states at the Fermi level are averaged over about 0.1 eV.", "A label such as Mo1 counts that element's sites, in the structure's order.", "The formation energy is relative to bcc Mo and α-rhombohedral B.", "Our list of phases has no other structure of this formula, so none was compared."], "values": {"formation_energy_eV_per_atom": -0.184, "energy_above_hull_meV_per_atom": 79, "cohesive_energy_eV_per_atom": 5.95, "band_gap_eV": 0.0, "states_at_fermi_level_per_eV_per_atom": 0.63, "unenhanced_sommerfeld_coefficient_mJ_per_K2_per_mol_of_atoms": 1.48, "density_g_per_cm3": 9.43, "volume_Å3_per_atom": 13.14, "magnetic_order": "none", "dimensions_of_bonding": 3, "is_polar": false, "nearest_neighbours_Å": {"Mo–B": 2.3}, "neighbours": {"Mo1": "3 B (2 at 2.40 and 1 at 2.76 Å, the nearest two 82° apart) and 12 Mo at 2.82 to 3.14 Å", "Mo2": "3 B (2 at 2.30 and 1 at 2.46 Å) and 11 Mo at 2.61 to 3.14 Å", "B": "9 Mo (8 at 2.30 to 2.46 and 1 at 2.76 Å)"}, "lowest_mixture_of_other_formulas": [{"formula": "MoB", "space_group": "I4_1/amd", "share_of_atoms": 0.5, "formation_energy_eV_per_atom": -0.525, "structure_is_from": "the Materials Project"}, {"formula": "Mo", "share_of_atoms": 0.5}], "energy_above_that_mixture_meV_per_atom": 79}, "structure": {"cell": {"a": 3.143, "b": 9.151, "c": 7.31}, "sites": [["Mo", "4c", 0, 0.058, 0.25], ["Mo", "8f", 0, 0.3548, 0.0566], ["B", "4c", 0, 0.7561, 0.25]], "relaxed_in": "r²SCAN", "before_relaxation": {"source": "a calculated one from the Alexandria database", "space_group": "Cmcm", "cell": {"a": 3.148, "b": 9.239, "c": 7.344}, "sites": [["Mo", "4c", 0, 0.0596, 0.25], ["Mo", "8f", 0, 0.3553, 0.0571], ["B", "4c", 0, 0.7546, 0.25]]}}, "notes_on_the_results": {"notes": ["No lower state came from starting with parallel or opposed spins."]}, "run_times": {"relaxation_and_ground_state": ["The learned potential PET-MAD, first guess at the structure, which DFT may not use (8 atoms): 10 s on 4 vCPUs (Intel Xeon).", "r²SCAN single point, 10 runs (8 atoms): from 6 s to 19 s (both of those: 288 k-points, spin-polarised, light settings) on 4 vCPUs, summing to 1.9 min.", "r²SCAN single point (8 atoms, 288 k-points, spin-polarised, light settings): 3 s on one H100 GPU.", "r²SCAN single point (16 atoms, 144 k-points, spin-polarised, light settings): 7 s on 16 vCPUs (AMD EPYC).", "r²SCAN relaxation, 2 runs (8 atoms): 7 s (400 k-points, 9 steps) and 26 s (800 k-points, 4 steps) on 16 vCPUs (AMD EPYC).", "r²SCAN single point with band energies (8 atoms, 432 k-points, bands at 355 k-points): 12 s on 4 vCPUs (AMD EPYC 9R45).", "Together these used 20 vCPU-minutes and 3 s of an H100."]}}